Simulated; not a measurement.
{"material": "amorphous Zr₀.₇La₀.₃O₁.₅₉N₀.₁₈ on 4H-SiC", "family": "amorphous insulators on GaN and silicon carbide", "design": {"channel": "4H-SiC", "host": "Zr", "guest": "La", "share": 0.3, "nitrogen": 0.1}, "what": "one cell of amorphous Zr₀.₇La₀.₃O₁.₅₉N₀.₁₈", "formula": "La10Zr24N6O54", "method": "Quenched from the melt with the learned potential PET-MAD, which also gave the vibrations, and relaxed with its cell in r²SCAN (our DFT code). The gap with vibrations is from one snapshot, so its difference from the gap at rest is noisy. A gap is at Γ. It passes over one filled level for every 20 anions, and up to as many empty ones that are spread over fewer than ten atoms. The optical permittivity is from r²SCAN in VASP.", "check_against_measurements": {"summary": "Barriers for holes were compared with 18 photoemission values from three groups, mostly of simple oxides on GaN. A change of insulator within one group's values was 0.63 eV off, against 1.03 eV for predicting no change, but among the metal oxides alone it was hardly better than predicting no change. Barriers for electrons failed the same check (1.6 eV off, no better than no change), and oxynitrides, the interface's own dipole and the other properties are unchecked.", "properties": {"barrier for holes": {"bar": "missed, with an error in a change of 0.63 eV, where 0.5 was allowed and predicting no change gives 1.03", "least_change_taken_as_resolved": "0.65 eV"}}, "failed": {"barrier for electrons": "an error in a change of 1.63 eV, against a bar of 0.50 and 1.60 for predicting no change"}}, "known_limit": "Against 12 measured cases on GaN and SiC, ten of this method's conduction edges were within about 0.8 eV, as often high as low. MgO's was about 3 eV too low, and that of an oxide of Al and Ti 1.5 eV too high. So a change in the barrier for electrons between insulators was no better than predicting none.", "caveats": ["By our own rule, a cell is partly crystallised if its cations' strongest Bragg peak is over half a perfect crystal's. Glassy ones have 0.15 to 0.4 of it, and some lie between.", "The hybrid's gaps of these glasses can miss those of real films by about 2 eV either way. Silica's is 9.9 eV against a measured 8.9 (Afanas'ev and Stesmans, 2000), and MgO's barriers on GaN are 2.3 eV for holes and 0.1 for electrons, against a measured 1.2 and 2.8 (Supardan and colleagues, 2019)."], "quench_ps": 14.1, "partly_crystallised": false, "density_g_cm3": 5.75, "optical_permittivity_zz": 4.814, "gap_ev": {"r2scan": 3.264, "hse06": 4.138, "dielectric_dependent_pbe0": 4.542, "dielectric_dependent_pbe0_with_vibrations": 4.307}, "cations": {"La": {"anions_around": 7.4, "median_bond_angstrom": 2.52}, "Zr": {"anions_around": 6.25, "median_bond_angstrom": 2.15}}, "largest_force_left_ev_angstrom": 0.027, "structure_from_learned_potential": {"lattice_angstrom": [[10.933, 0.0, 0.0], [0.0, 10.933, 0.0], [0.0, 0.0, 10.933]], "sites_fractional": [["O", 0.6933, 0.6654, 0.3499], ["O", 0.873, 0.6862, 0.9959], ["O", 0.2081, 0.6397, 0.2254], ["Zr", 0.0386, 0.3764, 0.502], ["O", 0.2925, 0.5761, 0.4441], ["La", 0.6001, 0.6711, 0.5524], ["Zr", 0.345, 0.6136, 0.9251], ["Zr", 0.2758, 0.1358, 0.6103], ["O", 0.4346, 0.2591, 0.5685], ["O", 0.312, 0.2356, 0.7766], ["O", 0.2929, 0.4928, 0.7773], ["N", 0.0927, 0.8474, 0.0122], ["Zr", 0.7913, 0.3962, 0.7476], ["La", 0.6117, 0.1079, 0.5167], ["Zr", 0.4547, 0.3637, 0.7428], ["O", 0.6599, 0.002, 0.3168], ["O", 0.0711, 0.1397, 0.8696], ["O", 0.2052, 0.3245, 0.5653], ["N", 0.75, 0.8334, 0.1654], ["Zr", 0.0466, 0.0561, 0.4329], ["Zr", 0.2182, 0.8182, 0.1461], ["O", 0.8664, 0.4676, 0.5425], ["O", 0.281, 0.9714, 0.7506], ["O", 0.9619, 0.7897, 0.752], ["O", 0.389, 0.4817, 0.0747], ["O", 0.024, 0.3631, 0.0071], ["O", 0.8661, 0.1775, 0.1429], ["Zr", 0.7785, 0.8547, 0.359], ["O", 0.9673, 0.5361, 0.7986], ["O", 0.9998, 0.2272, 0.4077], ["La", 0.7472, 0.4378, 0.3588], ["O", 0.712, 0.2401, 0.3852], ["O", 0.1999, 0.7161, 0.7888], ["O", 0.5297, 0.2689, 0.906], ["O", 0.3068, 0.9861, 0.1442], ["Zr", 0.283, 0.6314, 0.6301], ["Zr", 0.3769, 0.4039, 0.4611], ["O", 0.6631, 0.8851, 0.5148], ["O", 0.8562, 0.7697, 0.5409], ["O", 0.6377, 0.3314, 0.6843], ["O", 0.376, 0.7417, 0.0711], ["Zr", 0.558, 0.4161, 0.0251], ["Zr", 0.0412, 0.6916, 0.9151], ["N", 0.0848, 0.0525, 0.6216], ["O", 0.2365, 0.2257, 0.1001], ["Zr", 0.8524, 0.336, 0.046], ["La", 0.6699, 0.6649, 0.8916], ["Zr", 0.3171, 0.8879, 0.4469], ["O", 0.4147, 0.0084, 0.5689], ["O", 0.6838, 0.0563, 0.053], ["Zr", 0.469, 0.9045, 0.7484], ["La", 0.4483, 0.6188, 0.2466], ["Zr", 0.9369, 0.1284, 0.7507], ["O", 0.5307, 0.4653, 0.3798], ["La", 0.5274, 0.9244, 0.1335], ["O", 0.7382, 0.448, 0.9273], ["Zr", 0.3181, 0.1559, 0.247], ["La", 0.1598, 0.4284, 0.1622], ["O", 0.5092, 0.5093, 0.8671], ["O", 0.6248, 0.5856, 0.1028], ["Zr", 0.807, 0.6568, 0.17], ["O", 0.8296, 0.9911, 0.8393], ["La", 0.1228, 0.3723, 0.8236], ["Zr", 0.1284, 0.8766, 0.6961], ["O", 0.1644, 0.5703, 0.9818], ["La", 0.8922, 0.9629, 0.0623], ["Zr", 0.925, 0.6259, 0.6396], ["Zr", 0.6946, 0.1574, 0.2223], ["N", 0.1742, 0.7901, 0.5434], ["N", 0.2402, 0.0763, 0.4115], ["O", 0.8332, 0.0623, 0.5952], ["O", 0.7434, 0.5813, 0.7062], ["Zr", 0.7847, 0.9004, 0.6679], ["O", 0.9232, 0.9661, 0.3298], ["O", 0.1633, 0.8505, 0.3214], ["Zr", 0.6313, 0.1081, 0.8847], ["O", 0.6677, 0.327, 0.1426], ["N", 0.4837, 0.9938, 0.9143], ["O", 0.0649, 0.4774, 0.3528], ["O", 0.3069, 0.3341, 0.308], ["La", 0.2682, 0.0799, 0.9442], ["O", 0.8638, 0.4684, 0.1775], ["O", 0.4263, 0.82, 0.3184], ["O", 0.8105, 0.2363, 0.8637], ["O", 0.6174, 0.0321, 0.7157], ["O", 0.0908, 0.568, 0.5746], ["O", 0.9579, 0.3059, 0.6853], ["O", 0.446, 0.5106, 0.614], ["Zr", 0.1077, 0.6673, 0.3811], ["O", 0.9387, 0.6994, 0.3018], ["O", 0.4448, 0.736, 0.8341], ["O", 0.4102, 0.768, 0.5883], ["O", 0.4957, 0.1412, 0.2169], ["O", 0.643, 0.8014, 0.7347]]}, "structure_after_r2scan": {"lattice_angstrom": [[10.699, 0.038, 0.084], [0.038, 10.977, -0.061], [0.084, -0.061, 11.132]], "sites_fractional": [["O", 0.6948, 0.6642, 0.3407], ["O", 0.8636, 0.6914, 0.9878], ["O", 0.2086, 0.6355, 0.2268], ["Zr", 0.043, 0.3812, 0.5058], ["O", 0.2957, 0.5759, 0.4464], ["La", 0.605, 0.6653, 0.544], ["Zr", 0.3443, 0.6147, 0.9262], ["Zr", 0.2778, 0.138, 0.6103], ["O", 0.44, 0.2602, 0.5681], ["O", 0.3082, 0.238, 0.7772], ["O", 0.2951, 0.4985, 0.7753], ["N", 0.0898, 0.8395, 0.02], ["Zr", 0.7937, 0.3956, 0.7494], ["La", 0.6167, 0.1111, 0.5147], ["Zr", 0.456, 0.3636, 0.7416], ["O", 0.6668, 0.0085, 0.3162], ["O", 0.0524, 0.0826, 0.8857], ["O", 0.2093, 0.3266, 0.5677], ["N", 0.7546, 0.8391, 0.1646], ["Zr", 0.0351, 0.067, 0.4502], ["Zr", 0.2181, 0.816, 0.1493], ["O", 0.8663, 0.4662, 0.5474], ["O", 0.2831, 0.9705, 0.7561], ["O", 0.9536, 0.7952, 0.75], ["O", 0.3869, 0.4823, 0.0742], ["O", 0.0319, 0.3484, 0.9977], ["O", 0.8697, 0.1793, 0.1416], ["Zr", 0.7817, 0.8542, 0.355], ["O", 0.9641, 0.5382, 0.7994], ["O", 0.989, 0.2356, 0.4142], ["La", 0.7677, 0.4396, 0.3517], ["O", 0.7055, 0.2487, 0.3795], ["O", 0.1937, 0.718, 0.7881], ["O", 0.5261, 0.2678, 0.9069], ["O", 0.301, 0.9863, 0.1455], ["Zr", 0.2847, 0.6335, 0.6294], ["Zr", 0.3854, 0.4046, 0.4603], ["O", 0.6663, 0.8891, 0.5104], ["O", 0.85, 0.7589, 0.5402], ["O", 0.6406, 0.3229, 0.6902], ["O", 0.3771, 0.7412, 0.0701], ["Zr", 0.558, 0.4145, 0.0219], ["Zr", 0.0385, 0.6933, 0.9141], ["N", 0.092, 0.062, 0.6325], ["O", 0.2285, 0.2229, 0.108], ["Zr", 0.8554, 0.3343, 0.0414], ["La", 0.6651, 0.666, 0.8867], ["Zr", 0.3167, 0.8875, 0.4462], ["O", 0.4136, 0.0081, 0.5665], ["O", 0.6824, 0.0629, 0.0512], ["Zr", 0.4685, 0.9034, 0.7455], ["La", 0.4503, 0.6167, 0.2455], ["Zr", 0.9368, 0.1244, 0.7558], ["O", 0.5399, 0.472, 0.3827], ["La", 0.5297, 0.926, 0.1347], ["O", 0.7393, 0.4463, 0.9259], ["Zr", 0.3107, 0.1556, 0.2514], ["La", 0.1541, 0.4282, 0.1614], ["O", 0.5076, 0.5082, 0.8689], ["O", 0.6258, 0.5896, 0.0985], ["Zr", 0.8043, 0.6622, 0.1621], ["O", 0.8128, 0.9933, 0.8351], ["La", 0.1252, 0.384, 0.818], ["Zr", 0.128, 0.8802, 0.7006], ["O", 0.1591, 0.5674, 0.9784], ["La", 0.8978, 0.9726, 0.0429], ["Zr", 0.9226, 0.6266, 0.6428], ["Zr", 0.6931, 0.1612, 0.2211], ["N", 0.1724, 0.7938, 0.548], ["N", 0.2343, 0.076, 0.4154], ["O", 0.8461, 0.0597, 0.5955], ["O", 0.7391, 0.5772, 0.706], ["Zr", 0.7817, 0.8989, 0.6625], ["O", 0.929, 0.9631, 0.3497], ["O", 0.1691, 0.8428, 0.3251], ["Zr", 0.6308, 0.1048, 0.8824], ["O", 0.6701, 0.3315, 0.1405], ["N", 0.4846, 0.9887, 0.9138], ["O", 0.0577, 0.4787, 0.3559], ["O", 0.3068, 0.3354, 0.3119], ["La", 0.2675, 0.0812, 0.948], ["O", 0.8788, 0.4723, 0.1653], ["O", 0.4306, 0.8201, 0.317], ["O", 0.814, 0.2352, 0.8674], ["O", 0.6143, 0.0328, 0.7112], ["O", 0.0924, 0.5669, 0.5785], ["O", 0.9621, 0.3035, 0.6909], ["O", 0.4501, 0.5091, 0.6137], ["Zr", 0.1058, 0.6683, 0.3811], ["O", 0.9384, 0.7017, 0.2986], ["O", 0.4401, 0.7357, 0.8319], ["O", 0.4137, 0.7679, 0.5866], ["O", 0.4918, 0.139, 0.2198], ["O", 0.6415, 0.7984, 0.7276]]}, "run_times": ["r²SCAN and HSE06 on the channel's crystal in our DFT code (8 atoms): 8 s on 16 vCPUs (Intel Xeon).", "melt, quench and vibrations of the glass with PET-MAD, 6 runs (94 atoms): 1,586 to 2,469 s each on 4 vCPUs (AMD EPYC).", "r²SCAN relaxation of the glass in our DFT code, 6 runs (94 atoms): 248 to 371 s each on 16 vCPUs (Intel Xeon).", "levels of the glass in our DFT code, once with HSE06 and twice with dielectric-dependent PBE0, 6 runs (94 atoms): 337 to 538 s each on 16 vCPUs (Intel Xeon).", "melt and quench of the insulator on the channel with PET-MAD, 10 runs (271 atoms): 1,190 to 2,723 s each on 16 vCPUs (AMD EPYC).", "r²SCAN relaxation of the stack in our DFT code, 10 runs (367 atoms): 217 to 417 s each on 16 vCPUs (Intel Xeon)."]}